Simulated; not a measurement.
{"material": "amorphous SiO₂/largely crystalline HfO₂ with an oxide layer of 50% Ba and 50% Th", "family": "dipole layers between amorphous silica and largely crystalline hafnia", "design": {"dopant": "Ba", "codopant": "Th", "share": 50}, "added_cations_1e14_per_cm2": {"Ba": 3.63, "Th": 3.63}, "method": "Learned potentials made this structure. NEP89 quenched the two films, and PET-MAD relaxed them, and then, with every mass set to 25 u, melted the middle of the stack at 5000 K, held it at 3200 K for 4.5 ps, cooled it to 1400 K in 9 ps and then to 100 K, and relaxed it. r²SCAN at 500 eV (PAW, Γ point, dipole correction) then relaxed it for up to 12 steps, towards 0.12 eV/Å. Atoms tagged 0 stayed where the potentials put them, and those tagged 2 moved as one body. The undoped stacks' and crystalline oxides' values were calculated beforehand in the DFT code, with the same PAW files. A threshold shift is the vacuum step of a blank, which is the same stack with a layer of HfO₂, less this stack's.", "check_against_measurements": "This method missed its check: for six elements, differences between mean shifts were 0.32 V off, where 0.25 was allowed and predicting no change gives 0.44. That supports a large change's direction, and not its size. The other quantities are unchecked. No measured shift was compared for Ba. No measured shift was compared for Th.", "limits": "There is no silicon channel, gate metal or fixed charge, and the layer was put at the interface by hand. The potentials have no explicit long-range electrostatics. PET-MAD's energies favour large dipoles more than r²SCAN's do, so it probably exaggerates differences between layers. The slab's free faces can set its gap. The melt's height is fixed by an assumed volume for each oxide, which the added thickness mostly repeats.", "note": "This is one small glass. Its step scatters from glass to glass by 0.6 to 1.2 V, depending on the layer, so only the mean of many is a prediction. A state's shares are as the DFT code divides it among the atoms, and another division would give other shares.", "zero_of_the_shifts": "The blank only adds HfO₂ to HfO₂, which should shift nothing, yet its vacuum step lies 0.26 ± 0.05 V from that of the stack with no layer, for an unknown cause. So the zero of these shifts is unsure by about that much, and those from the blank were mostly more negative than the measured ones.", "threshold_shift_of_all_cells_V": {"mean": -1.018, "standard_error": 0.074, "cells": 128, "mean_from_the_stack_with_no_layer": -0.753}, "r2SCAN": {"vacuum_step_hafnia_less_silica_eV": -0.67, "slab_gap_eV": 4.134, "highest_filled_state_shares": {"O": 0.94, "Si": 0.01, "Hf": 0.02, "Th": 0.03, "Ba": 0.0}, "lowest_empty_state_shares": {"O": 0.4, "Si": 0.0, "Hf": 0.6, "Th": 0.0, "Ba": 0.0}, "threshold_shift_V": -0.346, "largest_force_left_eV_per_angstrom": 0.079, "dopants": {"Ba": {"effective_coordination_number": 5.8, "oxygen_bond_angstrom": 2.715, "share_of_its_oxygens_on_Si": 0.95, "share_of_its_oxygens_on_Hf": 0.09}, "Th": {"effective_coordination_number": 6.42, "oxygen_bond_angstrom": 2.387, "share_of_its_oxygens_on_Si": 0.5, "share_of_its_oxygens_on_Hf": 0.55}}, "Si_O_Si_bridges": 40, "oxygens_on_one_Si": 17, "O_O_bonds": 0}, "structure_from_the_learned_potentials": {"cell_angstrom": [10.5, 10.5, 30.0], "elements": "O Si O O O Si Si Si Si O O Si O O O O Si O O O O O O Si O Si O O O O O Si O O O O Si O O Si O O Si O Si Si O O O Si Si Si Si O Si Si O Si O O O Si Si O O O O O O O O O O Hf O O O Hf Hf Hf O O O Hf O O O O Hf Hf Hf Hf O Hf Hf O O O O O Hf Hf O O O Hf Hf Hf O O O O O O O Hf O O O O O O O Hf O O Hf Hf Hf O O Hf O O O O Hf O O O O O O Hf Th O O O O Ba Ba O Th O Th O Ba O Th O O Ba O O", "tags": "10011101111111000001100011010111011110101011100001010001110100000111000122221112212121111111212211222121222122221112111221121212211122112211221211111111111111111111", "positions_angstrom": [[0.258, 7.603, 13.998], [4.524, 10.298, 6.0], [1.972, 4.996, 6.546], [9.846, 3.987, 11.088], [8.516, 0.27, 9.931], [2.76, 0.902, 13.197], [3.104, 3.962, 7.116], [7.641, 8.969, 15.86], [6.272, 6.088, 11.307], [3.114, 9.966, 10.146], [6.254, 9.808, 16.038], [2.593, 8.916, 11.428], [4.067, 1.328, 12.219], [7.457, 5.083, 10.948], [4.598, 0.019, 7.638], [3.506, 0.895, 5.337], [0.924, 6.164, 7.012], [7.426, 4.479, 6.393], [9.435, 8.549, 8.71], [1.347, 4.224, 16.711], [6.753, 7.621, 11.222], [1.912, 10.171, 6.942], [0.801, 6.593, 8.581], [9.848, 1.529, 6.344], [1.962, 9.334, 17.1], [5.825, 4.662, 13.95], [3.828, 8.836, 5.776], [4.388, 8.723, 11.818], [4.62, 3.964, 6.449], [8.509, 8.455, 17.221], [2.413, 6.967, 15.087], [0.005, 7.598, 9.576], [3.237, 8.404, 8.295], [6.475, 1.918, 10.991], [7.25, 4.491, 14.678], [3.367, 0.432, 14.648], [7.675, 0.845, 11.25], [7.57, 10.186, 7.594], [5.451, 3.342, 13.062], [2.565, 8.672, 6.82], [8.707, 1.235, 12.374], [9.697, 3.078, 6.751], [5.142, 2.431, 11.767], [5.797, 5.881, 12.826], [1.606, 6.747, 13.637], [2.15, 1.126, 6.22], [9.974, 0.565, 7.658], [9.91, 5.659, 6.628], [6.497, 2.114, 6.98], [4.738, 4.495, 9.469], [7.138, 0.727, 6.41], [5.815, 8.948, 11.098], [8.919, 4.444, 7.099], [8.658, 4.427, 8.718], [4.135, 9.626, 8.923], [8.944, 4.977, 10.256], [5.581, 9.244, 9.539], [10.356, 4.536, 17.256], [6.092, 4.233, 8.596], [1.003, 8.46, 10.538], [2.488, 2.455, 7.116], [8.942, 10.105, 8.476], [6.124, 3.7, 7.052], [1.508, 7.546, 6.338], [8.492, 1.073, 5.565], [4.99, 5.858, 10.299], [6.802, 10.029, 11.797], [9.533, 6.547, 10.374], [3.309, 4.565, 8.582], [6.03, 0.002, 5.464], [0.724, 1.404, 5.487], [4.424, 3.345, 10.583], [3.553, 2.802, 22.845], [5.304, 3.919, 23.126], [0.057, 5.329, 22.644], [5.297, 5.29, 24.595], [5.253, 9.51, 21.045], [6.922, 0.418, 20.525], [7.078, 5.517, 20.519], [7.056, 1.336, 24.236], [7.054, 0.079, 22.654], [5.344, 6.696, 20.691], [1.802, 0.04, 24.608], [5.471, 3.06, 18.824], [7.051, 8.053, 22.837], [1.789, 1.478, 20.933], [1.87, 9.447, 20.852], [7.145, 1.773, 18.916], [2.0, 8.325, 19.011], [3.565, 0.297, 20.519], [0.127, 5.572, 20.633], [1.774, 2.765, 19.403], [3.542, 5.33, 22.645], [8.815, 2.844, 19.233], [8.807, 3.918, 23.129], [8.8, 5.292, 24.596], [0.078, 1.7, 19.003], [5.348, 4.211, 20.858], [8.809, 0.04, 24.606], [5.304, 0.04, 24.609], [5.301, 9.17, 23.136], [3.562, 5.505, 20.528], [3.55, 0.078, 22.652], [3.846, 9.435, 18.915], [0.056, 2.803, 22.847], [3.547, 6.581, 24.23], [1.804, 3.92, 23.133], [0.044, 0.257, 20.522], [0.055, 0.08, 22.648], [0.05, 8.054, 22.84], [5.307, 2.483, 24.656], [1.796, 7.733, 24.659], [8.831, 4.146, 20.974], [10.5, 9.147, 19.061], [5.165, 1.545, 20.407], [3.555, 1.333, 24.236], [3.552, 6.853, 18.971], [8.987, 6.712, 20.472], [7.121, 6.863, 18.884], [1.806, 2.482, 24.663], [5.302, 7.73, 24.658], [1.696, 6.744, 20.551], [4.787, 5.256, 15.035], [7.049, 6.583, 24.225], [9.207, 3.385, 17.169], [7.046, 5.329, 22.64], [5.348, 7.98, 19.097], [8.802, 9.171, 23.132], [0.056, 1.331, 24.236], [8.803, 1.391, 20.746], [3.36, 4.103, 19.022], [8.607, 8.339, 19.276], [7.058, 2.804, 22.842], [8.797, 7.732, 24.657], [6.905, 9.458, 19.119], [1.777, 4.173, 21.02], [1.8, 9.171, 23.133], [3.549, 8.053, 22.846], [5.025, 2.018, 17.182], [1.667, 2.061, 13.157], [1.8, 5.291, 24.606], [8.805, 2.483, 24.663], [8.774, 9.44, 20.993], [0.05, 6.584, 24.23], [0.233, 8.118, 16.207], [0.111, 4.41, 18.95], [9.603, 5.889, 16.715], [7.265, 4.275, 18.937], [8.94, 9.529, 15.048], [1.815, 3.932, 11.334], [9.69, 3.189, 13.778], [1.296, 5.225, 13.316], [7.057, 5.773, 16.684], [5.278, 4.675, 17.544], [3.28, 5.603, 16.886], [5.146, 7.374, 17.121], [9.502, 9.199, 12.562], [2.414, 7.487, 12.386], [4.065, 0.211, 16.795], [7.223, 7.511, 15.192], [1.293, 6.88, 17.771], [4.775, 8.041, 14.347], [2.084, 10.043, 12.505], [3.006, 1.351, 18.716]]}, "structure_after_r2SCAN": {"cell_angstrom": [10.5, 10.5, 30.0], "elements": "O Si O O O Si Si Si Si O O Si O O O O Si O O O O O O Si O Si O O O O O Si O O O O Si O O Si O O Si O Si Si O O O Si Si Si Si O Si Si O Si O O O Si Si O O O O O O O O O O Hf O O O Hf Hf Hf O O O Hf O O O O Hf Hf Hf Hf O Hf Hf O O O O O Hf Hf O O O Hf Hf Hf O O O O O O O Hf O O O O O O O Hf O O Hf Hf Hf O O Hf O O O O Hf O O O O O O Hf Th O O O O Ba Ba O Th O Th O Ba O Th O O Ba O O", "tags": "10011101111111000001100011010111011110101011100001010001110100000111000122221112212121111111212211222121222122221112111221121212211122112211221211111111111111111111", "positions_angstrom": [[0.256, 7.472, 13.779], [4.524, 10.298, 6.0], [1.972, 4.996, 6.546], [9.801, 3.978, 11.083], [8.523, 0.277, 9.92], [2.712, 0.848, 13.152], [3.104, 3.962, 7.116], [7.711, 8.933, 15.655], [6.245, 6.111, 11.247], [3.087, 9.993, 10.104], [6.36, 9.807, 15.868], [2.586, 8.905, 11.372], [3.913, 1.406, 12.098], [7.431, 5.108, 10.904], [4.598, 0.019, 7.638], [3.506, 0.895, 5.337], [0.924, 6.164, 7.012], [7.426, 4.479, 6.393], [9.435, 8.549, 8.71], [1.438, 4.074, 16.504], [6.723, 7.641, 11.261], [1.912, 10.171, 6.942], [0.801, 6.593, 8.581], [9.848, 1.529, 6.344], [2.097, 9.139, 16.87], [5.828, 4.588, 13.843], [3.828, 8.836, 5.776], [4.378, 8.818, 11.802], [4.62, 3.964, 6.449], [8.504, 8.213, 16.989], [2.382, 6.813, 14.907], [-0.004, 7.587, 9.572], [3.237, 8.404, 8.295], [6.386, 1.862, 10.883], [7.273, 4.528, 14.54], [3.436, 0.314, 14.506], [7.647, 0.877, 11.213], [7.57, 10.186, 7.594], [5.516, 3.202, 13.053], [2.565, 8.672, 6.82], [8.665, 1.328, 12.321], [9.697, 3.078, 6.751], [5.104, 2.419, 11.712], [5.682, 5.78, 12.709], [1.619, 6.628, 13.423], [2.15, 1.126, 6.22], [9.974, 0.565, 7.658], [9.91, 5.659, 6.628], [6.497, 2.114, 6.98], [4.739, 4.553, 9.453], [7.138, 0.727, 6.41], [5.82, 8.981, 11.105], [8.919, 4.444, 7.099], [8.658, 4.427, 8.718], [4.135, 9.626, 8.923], [8.927, 4.985, 10.254], [5.579, 9.248, 9.537], [10.44, 4.384, 17.03], [6.092, 4.233, 8.596], [1.001, 8.466, 10.499], [2.488, 2.455, 7.116], [8.942, 10.105, 8.476], [6.124, 3.7, 7.052], [1.508, 7.546, 6.338], [8.492, 1.073, 5.565], [5.01, 5.966, 10.174], [6.823, 10.049, 11.792], [9.513, 6.549, 10.357], [3.309, 4.565, 8.582], [6.03, 0.002, 5.464], [0.724, 1.404, 5.487], [4.442, 3.458, 10.613], [3.642, 2.705, 22.612], [5.392, 3.822, 22.893], [0.145, 5.232, 22.412], [5.385, 5.193, 24.362], [5.342, 9.412, 20.813], [6.992, 0.342, 20.29], [7.18, 5.414, 20.298], [7.144, 1.239, 24.003], [7.142, -0.018, 22.421], [5.406, 6.59, 20.494], [1.891, -0.057, 24.375], [5.584, 3.029, 18.595], [7.139, 7.956, 22.604], [1.873, 1.385, 20.73], [1.933, 9.348, 20.614], [7.216, 1.702, 18.686], [2.076, 8.222, 18.783], [3.635, 0.204, 20.302], [0.23, 5.477, 20.402], [1.849, 2.652, 19.19], [3.63, 5.233, 22.412], [8.901, 2.739, 19.0], [8.895, 3.821, 22.896], [8.888, 5.196, 24.363], [0.167, 1.589, 18.791], [5.455, 4.109, 20.613], [8.897, -0.057, 24.373], [5.392, -0.056, 24.376], [5.389, 9.074, 22.903], [3.647, 5.417, 20.301], [3.639, -0.019, 22.419], [3.922, 9.344, 18.717], [0.144, 2.706, 22.614], [3.635, 6.484, 23.997], [1.892, 3.823, 22.9], [0.123, 0.154, 20.291], [0.144, -0.016, 22.415], [0.138, 7.958, 22.607], [5.396, 2.386, 24.423], [1.884, 7.636, 24.427], [8.928, 4.051, 20.752], [10.566, 9.067, 18.792], [5.224, 1.445, 20.14], [3.643, 1.236, 24.003], [3.636, 6.762, 18.737], [9.108, 6.624, 20.234], [7.193, 6.798, 18.743], [1.895, 2.386, 24.43], [5.39, 7.634, 24.425], [1.806, 6.639, 20.356], [4.757, 5.134, 14.912], [7.137, 6.486, 23.992], [9.344, 3.191, 16.921], [7.135, 5.232, 22.408], [5.424, 7.905, 18.924], [8.89, 9.074, 22.899], [0.144, 1.235, 24.003], [8.877, 1.295, 20.508], [3.426, 4.002, 18.794], [8.694, 8.254, 19.068], [7.146, 2.707, 22.609], [8.885, 7.636, 24.424], [7.003, 9.387, 18.896], [1.856, 4.069, 20.79], [1.888, 9.074, 22.9], [3.637, 7.957, 22.613], [5.024, 2.056, 16.967], [1.567, 1.948, 13.234], [1.889, 5.194, 24.374], [8.893, 2.386, 24.43], [8.871, 9.345, 20.77], [0.138, 6.488, 23.997], [0.305, 7.975, 16.001], [0.17, 4.301, 18.717], [9.687, 5.71, 16.425], [7.422, 4.21, 18.695], [9.067, 9.535, 14.979], [1.733, 3.53, 11.207], [9.666, 3.241, 13.796], [1.358, 5.117, 13.037], [7.148, 5.843, 16.507], [5.398, 4.714, 17.423], [3.332, 5.444, 16.716], [5.297, 7.36, 16.93], [9.584, 9.307, 12.499], [2.475, 7.455, 12.265], [4.164, 0.163, 16.65], [7.272, 7.539, 14.881], [1.294, 6.746, 17.623], [4.745, 7.973, 14.261], [2.016, 10.018, 12.434], [3.04, 1.216, 18.492]]}, "run_times": ["melt and quench of 2 cells with the learned potential PET-MAD, 64 runs (164 atoms): 2,105 to 6,146 s each on 4 vCPUs (AMD EPYC, Intel Xeon).", "r²SCAN relaxation, 128 runs (164 atoms): 163 to 2,644 s each on 16 vCPUs (AMD EPYC, Intel Xeon).", "HSE06 single point, 4 runs (164 atoms): 470 to 730 s each on 16 vCPUs (AMD EPYC, Intel Xeon)."]}